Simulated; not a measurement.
{"formula": "NbV2Ga2", "space_group": "P4/mbm", "property": "plasma frequency and Fermi velocity", "method": {"name": "r²SCAN", "program": "The DFT code and BoltzTraP2 26.3.1", "known_error": "In our tests on 28 metals, its plasma frequencies missed the measured ones by 13% in the median and were mostly too high, most of all in the magnets Fe and FeSn, at 1.7 and 2.6 times the measured."}, "notes": ["BoltzTraP2 interpolated the bands from 240 irreducible k-points. The sums over the Fermi surface are at 300 K, without spin–orbit coupling, averaged over magnetic domains. The plasma frequency is Drude's, unscreened. All electrons are taken to have one mean free path λ, which isn't calculated. Correlations that make electrons heavier are left out.", "These are the figures of the magnetic order that is given, and can change much with that order."], "caution": "The crystal's structure or ground state is in some doubt; see the notes after the results.", "values": {"plasma_frequency_eV": 2.84, "rms_fermi_velocity_1e5_m_per_s": 3.17, "resistivity_times_mean_free_path_1e-16_ohm_m2": 20.6, "lowest_plasma_frequency_eV": 2.21, "highest_plasma_frequency_eV": 3.79, "resistivity_times_mean_free_path_along_best_axis_1e-16_ohm_m2": 12.1, "resistivity_times_mean_free_path_along_worst_axis_1e-16_ohm_m2": 31.7}, "structure": {"cell": {"a": 6.827, "c": 3.228}, "sites": [["Nb", "2a", 0, 0, 0], ["V", "4h", 0.1749, 0.6749, 0.5], ["Ga", "4g", 0.3736, 0.8736, 0]], "relaxed_in": "r²SCAN", "starting_structure": "a calculated one from the Alexandria database"}, "ground_state": {"method": "r²SCAN", "program": "dft", "energy_above_hull_meV_per_atom": 98, "magnetic_order": "antiferromagnetic"}, "notes_on_the_results": {"notes": ["The plasma frequency is 2.21 eV in the ab plane and 3.79 along c, with a root mean square of 2.84. On their own k-mesh, these sums have 0.46 states per eV and atom at the Fermi level.", "The resistivity times λ is 31.7 × 10⁻¹⁶ Ω m² in the ab plane and 12.1 along c, with a harmonic mean of 20.6.", "The remaining notes are on the crystal's structure and ground state.", "Only some starts reach its moments, and DFT often gives such a metal moments that the real one lacks, so this one's may not be real.", "In its magnetic order, a distortion strains the crystal by up to 0.7% and shifts atoms by up to 0.06 Å, which is averaged out in the structure that is given."]}, "run_times": {"this_property": ["r²SCAN single point with band energies, 3 runs (10 atoms, 550 k-points, spin-polarised): from 49 s (bands at 99 k-points) to 1.8 min (bands at 320 k-points) on 16 vCPUs (Intel Xeon), summing to 3.4 min.", "BoltzTraP2, band interpolation and Boltzmann transport, 2 runs (10 atoms, 18 bands): 5 s (99 irreducible k-points) and 5 s (240 irreducible k-points) on 4 vCPUs (AMD EPYC).", "Together these used 56 vCPU-minutes."]}}